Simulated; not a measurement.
{"material": "MnAs on 3C-SiC(001)", "family": "contacts to silicon carbide", "design": {"semiconductor": "3C-SiC", "face": "(001)", "contact": "MnAs"}, "method": "Our DFT code. The contact is strained by up to 7% to fit the semiconductor's face, in up to eight orientations. For each, the learned potential PET-MAD searches where the two crystals end and how their outer atoms lie. Cells are ranked by its interface energy plus its energy for straining 1 nm of the contact. The lowest four, of those within 0.4 J/m² of the lowest, are relaxed in r²SCAN with PAW at 480 eV. Each alternates semiconductor and contact, with no vacuum and two interfaces, which are searched separately. Unless the face is polar, its barrier is the mean of the two. The electrostatic potential in the semiconductor's middle places the bulk's HSE06 band edges against r²SCAN's Fermi level, and the result is the mean over the cells. A cell's k-mesh is shifted to leave out the zone's centre and its other high-symmetry points, so that r²SCAN's narrow gap holds the Fermi level back less. VASP supplied the edges' small steps from the k-mesh to the true extrema, and the valence edge's rise by spin–orbit coupling.", "check_against_measurements": {"summary": "This method failed its comparison with measurements on such contacts. Against 8 published barriers of cleanly laid or reacted contacts on bare 6H-SiC, it was 0.39 eV off (root mean square), and 0.18 eV too high on average. Seven more, on oxygen-covered 3C-SiC, were 0.71 eV too low. Over all 15, the difference between two contacts was 0.51 eV off, which is worse than the 0.41 eV of predicting none, and had the right sign in only 12 of 23 pairs that differ by 0.2 eV or more. Most compounds, and interface energies, are unchecked. The calculated gaps are 0.11 to 0.14 eV under the measured ones in Hara's thesis (Kyoto University). So these values are this method's, and aren't known to be a real contact's.", "properties": {}}, "no_result": "1 of its 1 cells gave no result, as their electrons didn't reach self-consistency, their distances or energies were impossible, or their runs were lost.", "run_times": ["structure search with the learned potential PET-MAD (187 atoms): 780 s on 16 vCPUs (AMD EPYC)."]}